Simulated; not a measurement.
{"formula": "CsNbS3", "space_group": "P2_1/m", "property": "orbital make-up of the electronic states", "method": {"name": "r²SCAN+rVV10, with Löwdin's projections of the states", "program": "our DFT code", "known_error": "In our tests on 61 crystals, our DFT code and VASP agreed within 0.05 eV on a centre and 1 point on a share nine times in ten, but another choice of orbitals often changes a share by 10 to 60% of itself, and typically moves a centre by 0.1 eV, or by 0.3 for an early metal's d and 0.7 for a metal's p."}, "notes": ["Our DFT code projects the states on free atoms' orbitals, made orthogonal by Löwdin's method, and our own script averages over energy, so counts and shares are approximate.", "A shell's centre is the mean energy of the middle 80% of its filled states, over all its element's atoms, and its marks are the means around their 10% and 90% points. Its count includes its share of the bonds, so a formally empty shell has one too.", "Energies are from the valence-band top, and states are counted down to −17 eV. A shell may have gaps between its marks, so its centre is a mean and needn't be a level. Weight in a distant band can pull a mark far out, and the centre too.", "The shares of the highest filled and the lowest empty state are means over any states that are degenerate with them. Those within 0.3 eV can differ, since a flatter band nearby can outweigh that state.", "The rest of the states lies in shells that aren't named, such as most elements' outer s, or in no orbital, as between the atoms. Most metals' empty p shells aren't projected on, so their neighbours' counts and shares take in part of that weight.", "The empty d shell of Cs isn't projected on, so the other atoms' shares take in part of that weight.", "These states are calculated without spin–orbit coupling, which would split Cs 5p."], "caution": "The crystal's structure or ground state is in some doubt; see the notes after the results.", "values": {"filled_shells": {"Cs 5p": {"electrons_per_atom": 6.0, "centre_eV": -7.47, "lower_mark_eV": -7.7, "upper_mark_eV": -7.1}, "Nb 4d": {"electrons_per_atom": 3.8, "centre_eV": null, "lower_mark_eV": null, "upper_mark_eV": -1.7}, "S 3p": {"electrons_per_atom": 4.6, "centre_eV": -2.0, "lower_mark_eV": -3.6, "upper_mark_eV": -0.6}}, "shares_within_0.3_eV_of_the_valence_band_top_percent": {"S 3p": 96, "Nb 4d": 2, "the rest": 2}, "shares_within_0.3_eV_of_the_conduction_band_bottom_percent": {"Nb 4d": 70, "S 3p": 21, "the rest": 9}, "shares_of_the_highest_filled_state_percent": {"S 3p": 98, "Nb 4d": 1, "the rest": 1}, "shares_of_the_lowest_empty_state_percent": {"Nb 4d": 73, "S 3p": 17, "the rest": 10}}, "structure": {"cell": {"a": 6.589, "b": 6.617, "c": 6.65, "beta": 96.84}, "sites": [["Cs", "2e", 0.1318, 0.25, 0.3477], ["Nb", "2e", 0.5817, 0.25, 0.9464], ["S", "2e", 0.8828, 0.25, 0.8329], ["S", "4f", 0.3895, 0.5105, 0.7652]], "relaxed_in": "r²SCAN+rVV10", "starting_structure": "a calculated one from the Open Quantum Materials Database"}, "ground_state": {"method": "r²SCAN+rVV10", "program": "our DFT code", "energy_above_hull_meV_per_atom": 8, "magnetic_order": "none"}, "notes_on_the_results": {"notes": ["Part of Nb 4d lies far down, among the s bands, which pull its lower mark down to −9.0 eV, and can pull its centre too, which comes out at −3.14 eV, so neither is given as a value.", "The highest energy at which Cs 5p holds most of the states is −7.26 eV, and the next band begins 2.90 eV above that.", "The remaining notes are on the crystal's structure and ground state.", "The crystal's relaxation moved far from the starting structure.", "The crystal lies 8 meV per atom above another structure of this formula, one from Alexandria in space group Pnma.", "At its size, the gap in r²SCAN+rVV10 is typically 20 to 40% too narrow, by our tests, and can be under half the real one."]}, "run_times": {"this_property": ["Our DFT code, r²SCAN+rVV10 single point with density of states (10 atoms, 5×5×5 k-mesh, 9×9×9 k-mesh for the density of states): 32 s on 16 vCPUs (Intel Xeon)."]}}